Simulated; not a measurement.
{"formula": "C6H4MoN6O8Zn2", "space_group": "I-42m", "property": "orbital make-up of the electronic states", "method": {"name": "r²SCAN+rVV10, with Löwdin's projections of the states", "program": "our DFT code", "known_error": "In our tests on 61 crystals, our DFT code and VASP agreed within 0.05 eV on a centre and 1 point on a share nine times in ten, but another choice of orbitals often changes a share by 10 to 60% of itself, and typically moves a centre by 0.1 eV, or by 0.3 for an early metal's d and 0.7 for a metal's p."}, "notes": ["Our DFT code projects the states on free atoms' orbitals, made orthogonal by Löwdin's method, and our own script averages over energy, so counts and shares are approximate.", "A shell's centre is the mean energy of the middle 80% of its filled states, over all its element's atoms, and its marks are the means around their 10% and 90% points. Its count includes its share of the bonds, so a formally empty shell has one too.", "In our tests against measurement (in arXiv:1505.05245 and arXiv:2007.11150), r²SCAN put the d states of Zn and Cd 1.6 to 3.2 eV too high.", "Energies are from the valence-band top, and states are counted down to −12 eV, or −17 for Zn 3d. A shell may have gaps between its marks, so its centre is a mean and needn't be a level. Weight in a distant band can pull a mark far out, and the centre too.", "The shares of the highest filled and the lowest empty state are means over any states that are degenerate with them. Those within 0.3 eV can differ, since a flatter band nearby can outweigh that state.", "The rest of the states lies in shells that aren't named, such as most elements' outer s, or in no orbital, as between the atoms. Most metals' empty p shells aren't projected on, so their neighbours' counts and shares take in part of that weight.", "The remaining notes are on the crystal's structure and ground state.", "The gap in r²SCAN+rVV10 is typically 20 to 30% too narrow, by our tests."], "caution": "Some of these results are doubtful; see the notes after them.", "values": {"filled_shells": {"Zn 3d": {"electrons_per_atom": 9.9, "centre_eV": -4.36, "lower_mark_eV": -5.4, "upper_mark_eV": -2.0}, "Mo 4d": {"electrons_per_atom": 3.4, "centre_eV": -4.05, "lower_mark_eV": -5.5, "upper_mark_eV": -2.7}, "C 2p": {"electrons_per_atom": 2.6, "centre_eV": -4.6, "lower_mark_eV": -9.7, "upper_mark_eV": -0.1}, "O 2p": {"electrons_per_atom": 4.6, "centre_eV": -2.65, "lower_mark_eV": -7.0, "upper_mark_eV": -0.8}, "N 2p": {"electrons_per_atom": 3.2, "centre_eV": -5.24, "lower_mark_eV": -9.4, "upper_mark_eV": -1.3}, "H 1s": {"electrons_per_atom": 0.7, "centre_eV": -6.27, "lower_mark_eV": -10.9, "upper_mark_eV": -4.0}}, "shares_within_0.3_eV_of_the_valence_band_top_percent": {"C 2p": 85, "O 2p": 12, "N 2p": 3, "the rest": 1}, "shares_within_0.3_eV_of_the_conduction_band_bottom_percent": {"O 2p": 43, "N 2p": 42, "C 2p": 11, "the rest": 3}, "shares_of_the_highest_filled_state_percent": {"C 2p": 86, "O 2p": 11, "N 2p": 2, "the rest": 1}, "shares_of_the_lowest_empty_state_percent": {"N 2p": 42, "O 2p": 41, "C 2p": 13, "the rest": 4}}, "structure": {"cell": {"a": 13.577, "c": 9.349}, "sites": [["Zn", "8f", 0.3052, 0, 0], ["Mo", "4d", 0, 0.5, 0.25], ["C", "8i", 0.1655, 0.1655, 0.0029], ["C", "16j", 0.1621, 0.2345, 0.7986], ["O", "16j", 0.0424, 0.4017, 0.1433], ["O", "16j", 0.0744, 0.1881, 0.2034], ["N", "8i", 0.141, 0.141, 0.1456], ["N", "16j", 0.1188, 0.2357, 0.9294], ["H", "16j", 0.1392, 0.2842, 0.7149]], "relaxed_in": "r²SCAN+rVV10", "starting_structure": "a measured one from the Crystallography Open Database"}, "ground_state": {"method": "r²SCAN+rVV10", "program": "our DFT code", "energy_above_hull_meV_per_atom": 407, "magnetic_order": "none"}, "notes_on_the_results": {"notes": ["What a shell has below the lowest energy that is counted, as in the 2s bands of N, O and F, is left out, so its count can be short. That limit may run through a band here, so the marks and centres of H 1s may depend on it.", "The remaining notes are on the crystal's structure and ground state.", "The crystal's relaxation moved far from the starting structure.", "Its volume ends 7% smaller and its cell's c ends 7% shorter than in the measured structure from which it began."]}, "run_times": {"this_property": ["Our DFT code, r²SCAN+rVV10 single point with density of states (54 atoms, 4×4×4 k-mesh, 8×8×8 k-mesh for the density of states): 3.5 min on 16 vCPUs (AMD EPYC)."]}}